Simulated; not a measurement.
{"formula": "Cu3NbTe4", "space_group": "P-43m", "property": "point defect", "of": {"defect": "W on Nb's site"}, "method": {"name": "HSE06 supercell at one k-point, with the atoms held where r²SCAN+rVV10 left them after a search in PBEsol, and corrected for its size", "program": "VASP 6.6.1, with our DFT code for the band gap and the permittivities, and pydefect 0.10.1 for the correction", "known_error": "Twenty donors' levels were 0.13 eV from measured ones on average, but the eight deeper than 0.1 eV were 0.3 off and the worst 1.2."}, "notes": ["Charges from +1 to −1 were calculated, in a supercell of 48 atoms whose images lie 10.2 Å apart. There, at one mean-value k-point, away from Γ, VASP relaxed eleven defect structures with PBEsol, and then, with r²SCAN+rVV10, the best at each charge that the defect held. A relaxation stops, often at its first step in the second functional, once it is predicted to gain under 4 meV more in the first or 8 meV in the second, and that gain is counted. One that runs out of steps may have up to 50 meV left. The size correction (after Kumagai and Oba) uses a static permittivity of 9.8.", "Each charge's spin was chosen at a k-point that splits degenerate levels, and in PBEsol unless another came close there, so a higher one may be the true one. Only the nearest neighbours are listed, so longer bonds may be left out.", "Spin–orbit coupling is left out, though it is strong in the 5d shell of W, so any level or spin that involves that shell is less sure.", "The remaining notes are on the crystal's structure and ground state.", "r²SCAN+rVV10 puts Cu's and Ag's filled d levels too high, so such a compound's gap is typically 0.6 to 1.1 eV too narrow, and can close."], "caution": "Some of these results are doubtful; see the notes after them.", "values": {"host_band_gap_eV": 1.52, "stable_charges": [1, 0, -1], "further_charges_may_be_stable": true, "transition_levels": [{"charges": "+1/0", "above_valence_band_eV": 1.0, "below_conduction_band_eV": 0.52}, {"charges": "0/-1", "above_valence_band_eV": 1.45, "below_conduction_band_eV": 0.07}]}, "structure": {"cell": {"a": 5.906}, "sites": [["Cu", "3c", 0, 0.5, 0.5], ["Nb", "1b", 0.5, 0.5, 0.5], ["Te", "4e", 0.2408, 0.2408, 0.2408]], "relaxed_in": "r²SCAN+rVV10", "starting_structure": "a calculated one from the Materials Project"}, "ground_state": {"method": "r²SCAN+rVV10", "program": "our DFT code", "energy_above_hull_meV_per_atom": 0, "magnetic_order": "none"}, "notes_on_the_results": {"notes": ["VASP then ran HSE06 on four of the defect's structures and on the perfect cell, with the atoms held. Those are the states that were stable in r²SCAN or might become so, with any other spin that lay lowest in PBEsol but that neither of the two could hold, and the hybrid hasn't tested any other charge. The valence-band top is the perfect cell's highest level, moved by r²SCAN's step from its k-point to the true top, and the gap of 1.5 eV is HSE06's by our DFT code. These values leave out spin–orbit coupling, which narrows the ground state's gap by 0.08 eV.", "As the Fermi level rises through the gap, the defect's charge goes from +1 to 0, then −1. (+1/0) lies 1.00 eV above the valence-band top and 0.52 eV below the conduction-band bottom. (0/−1) lies 1.45 eV above the valence-band top and 0.07 eV below the conduction-band bottom.", "Counting from the valence-band top, the study from r²SCAN+rVV10's energies, in the same gap, has (+1/0) at 1.08 eV.", "At a charge of +1, it has 4 Te at 2.60 Å and 6 Cu at 2.94 Å, where Nb had 4 Te at 2.65 Å and 6 Cu at 2.95 Å. At a charge of 0, with one unpaired electron and 72% of the atoms' spin on one W, it has 4 Te at 2.62 Å and 6 Cu at 2.95 Å, where Nb had 4 Te at 2.65 Å and 6 Cu at 2.95 Å. At a charge of −1, with two unpaired electrons and 68% of the atoms' spin on one W, it has 4 Te at 2.64 Å and 6 Cu at 2.95 Å, where Nb had 4 Te at 2.65 Å and 6 Cu at 2.95 Å.", "Where W has a partly filled d or f shell, its levels are less sure, since its structures and spins come from semilocal functionals, and a hybrid too can misplace such a shell. At a charge of −1 the extra electrons spread widely from each of the search's usual starting structures that settled in PBEsol, whose conduction band lies too low. So four distorted starting structures were relaxed again at a k-point where that band lies 0.18 eV higher. None gave a settled structure with those electrons localised in the gap. A DX centre isn't ruled out.", "The level (0/−1) lies so near the conduction-band bottom that the charge −1 may not be stable."]}, "run_times": {"this_property": ["Our DFT code, r²SCAN single point, 2 runs (8 atoms): 13 s (256 k-points) and 15 s (54 k-points) on 4 vCPUs.", "Our DFT code, r²SCAN single point with band energies, 3 runs (8 atoms): from 7 s (54 k-points, bands at 19 k-points) to 11 s (5×5×5 k-mesh, bands at 4 k-points) on 4 vCPUs (Intel Xeon), summing to 26 s.", "Our DFT code, HSE06 single point with band energies (8 atoms, 5×5×5 k-mesh, bands at 5 k-points): 77 s on 16 vCPUs (AMD EPYC).", "Our DFT code, r²SCAN DFPT Γ-point phonons, permittivity and Born charges with their ground state (8 atoms, 5×5×5 k-mesh, further k-points of its own for the field's response): 90 s on 16 vCPUs (AMD EPYC).", "pydefect, finite-size charge corrections, 16 runs: 2 to 3 s each on 4 vCPUs, summing to 44 s.", "Its runs, timed or not, include those on the perfect crystal, and the semilocal search for the defect's structures."]}}